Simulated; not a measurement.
{"formula": "Pt2Sn5", "space_group": "R-3m", "property": "plasma frequency and Fermi velocity", "method": {"name": "r²SCAN", "program": "The DFT code and BoltzTraP2 26.3.1", "known_error": "In our tests on 28 metals, its plasma frequencies missed the measured ones by 13% in the median and were mostly too high, most of all in the magnets Fe and FeSn, at 1.7 and 2.6 times the measured."}, "notes": ["BoltzTraP2 interpolated the bands from 2317 irreducible k-points. The sums over the Fermi surface are at 300 K, without spin–orbit coupling. The plasma frequency is Drude's, unscreened. All electrons are taken to have one mean free path λ, which isn't calculated. Correlations that make electrons heavier are left out.", "The remaining notes are on the crystal's structure and ground state.", "r²SCAN puts grey tin, the reference for Sn, about 0.1 eV per atom too far below white tin, the metal (against the real difference in Mehl et al., arXiv:2010.07168). So a metal's formation energy can be about 0.1 eV too high for each Sn atom, as our fit to measured intermetallics also finds, with a wide scatter. That changes its energy above the hull only where elemental Sn is a competing phase."], "values": {"plasma_frequency_eV": 4.98, "rms_fermi_velocity_1e5_m_per_s": 7.94, "resistivity_times_mean_free_path_1e-16_ohm_m2": 16.4, "lowest_plasma_frequency_eV": 4.8, "highest_plasma_frequency_eV": 5.32, "resistivity_times_mean_free_path_along_best_axis_1e-16_ohm_m2": 14.9, "resistivity_times_mean_free_path_along_worst_axis_1e-16_ohm_m2": 17.2}, "structure": {"cell": {"a": 4.574, "c": 27.54}, "sites": [["Pt", "6c", 0, 0, 0.1021], ["Sn", "3a", 0, 0, 0], ["Sn", "6c", 0, 0, 0.202], ["Sn", "6c", 0, 0, 0.3936]], "relaxed_in": "r²SCAN", "starting_structure": "a calculated one from the Alexandria database"}, "ground_state": {"method": "r²SCAN", "program": "dft", "energy_above_hull_meV_per_atom": 67, "magnetic_order": "none"}, "notes_on_the_results": {"notes": ["The plasma frequency is 4.80 eV in the ab plane and 5.32 along c, with a root mean square of 4.98. On their own k-mesh, these sums have 0.36 states per eV and atom at the Fermi level.", "The resistivity times λ is 17.2 × 10⁻¹⁶ Ω m² in the ab plane and 14.9 along c, with a harmonic mean of 16.4."]}, "run_times": {"this_property": ["r²SCAN single point with band energies, 2 runs (7 atoms, 338 k-points): 13 s (bands at 50 k-points) and 19 s (bands at 144 k-points) on 4 vCPUs (AMD EPYC).", "r²SCAN single point with band energies, 8 runs (7 atoms, 338 k-points): from 11 s (bands at 319 k-points) to 24 s (bands at 1,008 k-points) on 16 vCPUs (AMD EPYC), summing to 2.1 min.", "BoltzTraP2, band interpolation and Boltzmann transport, 5 runs (7 atoms, 7 bands): from 8 s (50 irreducible k-points) to 34 s (2,317 irreducible k-points) on 4 vCPUs (Intel Xeon), summing to 76 s.", "Together these used 41 vCPU-minutes."]}}